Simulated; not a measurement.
{"formula": "ScMnB4", "space_group": "Pbam", "property": "magnetic moments under pressure", "method": {"name": "r²SCAN, from cells of slightly less and more volume with the shape and atoms relaxed, at 0 K", "program": "dft", "known_error": "In our tests of r²SCAN on three strongly magnetic metals, the net moment's fall with pressure was within 12% of the measured one in two of them, but three times too small in YFe₂, and in 29 crystals whose d ln m/d ln V was 1 or more, another meta-GGA found no magnetic order in half, and typically differed by a factor of two in the rest."}, "notes": ["The remaining notes are on the crystal's structure and ground state.", "r²SCAN can give a metal moments that are too large, or that the real one lacks, and can choose the wrong order."], "values": {"log_moment_slope_with_log_volume": 2.2, "hydrostatic_bulk_modulus_GPa": 216}, "structure": {"cell": {"a": 5.809, "b": 11.235, "c": 3.231}, "sites": [["Sc", "4g", 0.129, 0.1491, 0], ["Mn", "4g", 0.1328, 0.4123, 0], ["B", "4h", 0.0229, 0.694, 0.5], ["B", "4h", 0.1154, 0.5482, 0.5], ["B", "4h", 0.1336, 0.9684, 0.5], ["B", "4h", 0.2103, 0.8137, 0.5]], "relaxed_in": "r²SCAN", "starting_structure": "a calculated one from the Open Quantum Materials Database"}, "ground_state": {"method": "r²SCAN", "program": "dft", "energy_above_hull_meV_per_atom": 0, "magnetic_order": "antiferromagnetic"}, "notes_on_the_results": {"notes": ["With 2% less and more volume (steps of 0.02 in ln V), and the shape and atoms relaxed, in the same magnetic order, the pressure changes by +4.51 and −4.12 GPa, which is a bulk modulus of 216 GPa. Each 1% of volume changes a by 0.29%, b by 0.28% and c by 0.43%.", "The integral of the spin density's size, which is 0.38 μB per atom, changes by −4.22% when squeezed and by +4.59% when stretched, so d ln m/d ln V is 2.20."]}, "run_times": {"this_property": ["r²SCAN relaxation in a fixed cell, 6 runs (24 atoms, 396 k-points, spin-polarised): from 22 s (1 step) to 94 s (3 steps) on 16 vCPUs, summing to 6.3 min."]}}